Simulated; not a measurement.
{"formula": "YMn2Al10", "space_group": "Cmcm", "property": "Bader charges", "method": {"name": "r²SCAN, with Bader's analysis of the density", "program": "our DFT code", "known_error": "In our tests on over 100 crystals, our DFT code's and VASP's mean charges of an element differed by 0.01 e in the median, and by about 0.3 e at most, in perchlorates, where our DFT code's match a calculation with all the electrons."}, "notes": ["Sites are numbered by element in the order of the structure's list, and are given only where an element's atoms differ by 0.05 e or more.", "A Bader charge is not an oxidation state: in a salt it's usually smaller, and in an alloy it also counts how the atoms share the space.", "Our own script averages the atoms' charges, and gives any maximum of the density on a bond between two like atoms of a non-metal or metalloid to those atoms.", "Electrons between the atoms, as in an electride, count as an atom's unless the density has a maximum there.", "The remaining notes are on the crystal's structure and ground state.", "r²SCAN can give a metal moments that are too large, or that the real one lacks, and can choose the wrong order."], "values": {"mean_charges_e": {"Y": 1.57, "Mn": -2.06, "Al": 0.26}, "charges_of_unlike_sites_e": {"Al1": 0.4, "Al2": 0.17, "Al3": 0.24, "Al4": 0.21, "Al5": 0.26}, "mean_basin_volumes_Å3": {"Y": 15.9, "Mn": 21.8, "Al": 15.0}}, "structure": {"cell": {"a": 8.996, "b": 10.251, "c": 9.076}, "sites": [["Y", "4c", 0, 0.1273, 0.25], ["Mn", "8d", 0.25, 0.25, 0], ["Al", "8e", 0.2284, 0, 0], ["Al", "8f", 0, 0.1552, 0.5977], ["Al", "8f", 0, 0.3758, 0.0431], ["Al", "8g", 0.1522, 0.629, 0.25], ["Al", "8g", 0.23, 0.3644, 0.25]], "relaxed_in": "r²SCAN", "starting_structure": "a calculated one from the Alexandria database"}, "ground_state": {"method": "r²SCAN", "program": "our DFT code", "energy_above_hull_meV_per_atom": 0, "magnetic_order": "antiferromagnetic"}, "run_times": {"this_property": ["Our DFT code, r²SCAN single point with Bader charges (52 atoms, 120 k-points, spin-polarised): 5.3 min on 16 vCPUs (AMD EPYC)."]}}